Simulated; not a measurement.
{"formula": "V3Ir", "space_group": "Pm-3n", "property": "sound speeds, the Debye temperature, and rough estimates of the thermal conductivity", "method": {"name": "Christoffel's equation for sound, starting from the crystal as relaxed in SCAN", "program": "VASP 6.6.1", "run_in": "SCAN", "by_quantity": ["Debye temperature, longitudinal speed of sound, transverse speed of sound: SCAN, from the elastic constants"], "in_general": "The elastic constants, from strained cells in the ground state's own method, give the speeds and the Debye temperature. Cahill's model gives the conductivity of a glass, and Slack's formula a rough one for the crystal, with no scattering calculated and the anharmonicity guessed from Poisson's ratio. In our test on 51 measured crystals, with r²SCAN's elastic constants, Slack's was typically off by a factor of 2.6, either way. The ground state's own program gives the stresses. Our own scripts fit the elastic constants to them, and apply the published formulas."}, "values": {"longitudinal_sound_speed_of_a_polycrystal_in_km/s": 6.5, "shear_sound_speed_of_a_polycrystal_in_km/s": 3.61, "Debye_mean_of_the_sound_speeds_in_km/s": 4.01, "highest_sound_speed_in_any_direction_in_km/s": 6.9, "lowest_sound_speed_in_any_direction_in_km/s": 3.3, "acoustic_impedance_of_a_polycrystal_in_MRayl": 70.2, "Debye_temperature_from_the_elastic_constants_in_K": 504, "least_lattice_thermal_conductivity_at_300_K_by_Cahill's_model_in_W/(m_K)": 1.14, "lattice_thermal_conductivity_at_300_K_by_Slack's_formula_in_W/(m_K)": null}, "structure": {"cell": {"a": 4.734}, "sites": [["V", "6c", 0.25, 0, 0.5], ["Ir", "2a", 0, 0, 0]], "relaxed_in": "SCAN", "starting_structure": "a measured one from the Crystallography Open Database"}, "notes_on_the_results": {"notes": ["Sound, from the elastic constants by VASP's SCAN: in a polycrystal 6.50 km/s lengthwise and 3.61 in shear, from a bulk modulus of 268 GPa, a shear modulus of 141 GPa and a density of 10.80 g/cm³. Its acoustic impedance is 70.2 MRayl.", "The three waves' speeds in km/s are 6.90, 3.30 and 3.30 along a. Over all directions they range from 3.30 to 6.90.", "Debye temperature: 504 K, from a mean speed of 4.01 km/s, which is over the single crystal's directions and weights the slowest waves most.", "Cahill's model gives 1.14 W/(m K) at 300 K for the conductivity that its lattice would have as a glass, which is roughly the least that it could have.", "In SCAN it is a metal, whose electrons carry and scatter heat, so Slack's estimate is left out."]}, "run_times": {"this_calculation": ["The learned potential PET-OMat, finite-difference Hessian to precondition DFT's relaxation, 2 runs (8 atoms): 15 s each on 4 vCPUs (AMD EPYC).", "VASP, SCAN relaxation in a fixed cell for the elastic constants, 2 runs (8 atoms, 14×14×14 k-mesh, 3 steps): 18 to 37 min each on 32 vCPUs.", "Together these used 29 vCPU-hours."]}}